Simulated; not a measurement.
{"material": "Ir(001) on Si₃N₄(0001) (β-silicon nitride structure)", "family": "metal films on covalent crystals", "design": {"metal": "Ir(001)", "substrate": "Si3N4(0001)"}, "interface": "Ir(001) on Si₃N₄(0001) (β-silicon nitride structure)", "metal_structure": "fcc", "model": "A clean film on a clean face, at 0 K. It is strained to a common cell with at least six of its atoms to a layer, and never to a smaller one or a multiple of that, even where the two lattices match, so it usually meets the face at many different sites. The work of adhesion is the work to part them, or twice the metal's surface energy if that is less. The contact angle follows from it by the Young–Dupré equation.", "method": "r²SCAN+rVV10 with PAW at 450 eV, in the DFT code. The learned potential PET-MAD searched for the face's reconstruction and the film's placing, and DFT relaxed the lowest that it found, with the ceramic's lower half held and the film's outer layers rigid. There is no dipole correction. Each material's crystal and surface energy, and an insulator's band edges, were calculated once beforehand, and aren't among this design's timed runs.", "check_against_measurements": {"summary": "This method failed its check. The work of adhesion was compared with published wetting, mostly read at second hand. Nearly all is of liquid drops, whose works were divided by 0.78, the median ratio of the liquids' measured tensions to the calculated surface energies. On 27 pairs, changes were 0.65 J/m² off, where 0.45 was allowed and predicting none gives 0.61, and the values were 0.7 J/m² too high on average, perhaps because the measured faces were oxidised. Changes of metal on one crystal were 0.44 off, against 0.70, and changes of crystal 0.92, against 0.36. The angle was not scored, and the height and the barrier are unchecked. Only six of the listed crystals were compared, and no film of Sb, Bi or a compound.", "properties": {}}, "known_limit": "The work to part is the strained film's, while the metal's surface energy is the unstrained one. The contact angle, the cap on the work of adhesion and any interface energy therefore mix the two, and may be biased where the strain changes the film's area by over 5%, as it does in this cell. The size of that bias wasn't calculated.", "caution": "Some of these results are doubtful; see the notes after them.", "work_of_adhesion_J_per_m2": 2.61, "work_to_part_J_per_m2": 2.61, "work_to_part_before_sides_relax_J_per_m2": 3.96, "work_to_part_by_PET_MAD_J_per_m2": 2.52, "given_back_as_sides_relax_J_per_m2": {"film": 0.27, "ceramic": 1.07}, "contact_angle_degrees": 105, "metal_surface_energy_J_per_m2": 3.55, "ceramic_surface_energy_mean_of_both_faces_J_per_m2": 3.14, "first_layer_above_highest_ceramic_atom_angstrom": 1.53, "first_layer_to_nearest_ceramic_atom": {"Ir–Si": {"least_angstrom": 2.34, "mean_angstrom": 2.68, "film_atoms": 15, "film_atoms_near_the_least": 11, "near_means_within_angstrom": 0.35}, "Ir–N": {"least_angstrom": 2.04, "mean_angstrom": 2.53, "film_atoms": 15, "film_atoms_near_the_least": 9, "near_means_within_angstrom": 0.35}}, "in_the_top_angstrom_of_a_cell_of_the_bare_face": "4 N and 3 Si", "area_angstrom2": 99.9, "film_principal_strains": [-0.0296, -0.0662], "angle_as_laid_between_film_shortest_in_plane_bond_and_face_shortest_repeat_degrees": 0.0, "k_mesh": [4, 2, 1], "electron_barrier_with_HSE06_edges_eV": 4.23, "ceramic_HSE06_gap_on_its_mesh_eV": 5.77, "barrier_range_over_the_middle_atoms_eV": 0.63, "barrier_definition": "The bulk's HSE06 conduction edge, lined up on the electrostatic potential at the slab's middle atoms, less the slab's r²SCAN+rVV10 Fermi level. The range is the span of those atoms' line-ups. That span is between single sites of a thin, relaxed slab, and isn't the mean's error. In 173 test designs the innermost atoms alone moved the mean by at most about 0.25 eV.", "bulk_HSE06_and_r2SCAN_edges_seconds_on_16_CPUs": 40, "structure_relaxed_by_PET_MAD": {"cell_angstrom": [[7.595, 0.0, 0.0], [-0.0, 13.155, 0.0], [0.0, 0.0, 26.834]], "elements": ["Si", "Si", "Si", "Si", "Si", "Si", "N", "N", "N", "N", "N", "N", "N", "N", "Si", "Si", "Si", "Si", "Si", "Si", "N", "N", "N", "N", "N", "N", "N", "N", "Si", "Si", "Si", "Si", "Si", "Si", "N", "N", "N", "N", "N", "N", "N", "N", "Si", "Si", "Si", "Si", "Si", "Si", "N", "N", "N", "N", "N", "N", "N", "N", "Si", "Si", "Si", "Si", "Si", "Si", "N", "N", "N", "N", "N", "N", "N", "N", "Si", "Si", "Si", "Si", "Si", "Si", "N", "N", "N", "N", "N", "N", "N", "N", "Ir", "Ir", "Ir", "Ir", "Ir", "Ir", "Ir", "Ir", "Ir", "Ir", "Ir", "Ir", "Ir", "Ir", "Ir", "Ir", "Ir", "Ir", "Ir", "Ir", "Ir", "Ir", "Ir", "Ir", "Ir", "Ir", "Ir", "Ir", "Ir", "Ir", "Ir", "Ir", "Ir", "Ir", "Ir", "Ir", "Ir", "Ir", "Ir", "Ir", "Ir", "Ir", "Ir", "Ir", "Ir", "Ir", "Ir", "Ir", "Ir", "Ir", "Ir", "Ir", "Ir", "Ir", "Ir", "Ir", "Ir", "Ir", "Ir", "Ir"], "positions_angstrom": [[5.374, 4.94, 6.086], [1.577, 11.517, 6.086], [7.376, 2.885, 6.134], [3.579, 9.463, 6.134], [3.218, 6.413, 6.392], [7.016, 12.99, 6.392], [1.299, 0.071, 6.286], [5.097, 6.649, 6.286], [6.45, 1.471, 6.015], [2.652, 8.049, 6.015], [3.501, 4.756, 5.941], [7.298, 11.334, 5.941], [6.804, 4.268, 5.5], [3.006, 10.845, 5.5], [5.332, 1.457, 7.413], [1.534, 8.035, 7.413], [3.554, 3.791, 7.425], [7.352, 10.368, 7.425], [2.172, 1.129, 7.339], [5.97, 7.707, 7.339], [1.731, 6.329, 7.454], [5.529, 12.906, 7.454], [5.205, 4.229, 7.655], [1.408, 10.807, 7.655], [1.021, 2.484, 7.339], [4.819, 9.061, 7.339], [3.681, 2.038, 7.194], [7.478, 8.616, 7.194], [6.004, 5.059, 8.875], [2.207, 11.636, 8.875], [0.212, 2.671, 8.875], [4.01, 9.248, 8.875], [1.379, 5.426, 8.875], [5.176, 12.003, 8.875], [2.391, 0.204, 8.875], [6.189, 6.781, 8.875], [6.223, 1.969, 8.875], [2.426, 8.546, 8.875], [2.779, 4.405, 8.875], [6.576, 10.982, 8.875], [0.0, 4.385, 8.875], [3.798, 10.962, 8.875], [5.375, 1.52, 10.316], [1.578, 8.07, 10.276], [3.623, 3.957, 10.36], [7.385, 10.512, 10.332], [2.46, 1.162, 10.334], [6.249, 7.771, 10.312], [1.39, 6.343, 10.33], [5.173, 12.95, 10.347], [5.22, 4.627, 10.374], [1.386, 11.188, 10.348], [1.017, 2.139, 10.313], [4.831, 8.761, 10.324], [3.802, 2.238, 10.315], [0.016, 8.799, 10.263], [6.148, 5.088, 11.735], [2.264, 11.614, 11.737], [0.216, 2.591, 11.802], [4.003, 9.187, 11.814], [1.405, 5.432, 11.834], [5.137, 12.057, 11.869], [2.63, 0.15, 11.695], [6.302, 6.814, 11.708], [6.154, 2.096, 11.737], [2.427, 8.591, 11.635], [2.869, 4.483, 11.864], [6.487, 10.985, 11.749], [0.078, 4.317, 11.91], [3.81, 10.903, 11.995], [5.454, 1.613, 13.228], [1.654, 8.155, 13.091], [3.721, 4.4, 13.401], [-0.276, 10.752, 13.238], [1.828, 0.358, 13.226], [5.563, 7.019, 13.252], [1.191, 6.535, 13.085], [5.247, 13.105, 13.243], [5.234, 5.256, 13.235], [1.129, 11.866, 13.06], [0.917, 1.759, 13.085], [4.444, 8.284, 13.245], [4.249, 2.749, 13.753], [0.337, 9.193, 13.25], [3.095, 10.568, 15.514], [3.124, 8.05, 14.935], [3.074, 5.322, 15.464], [3.026, 2.686, 15.465], [2.991, 13.214, 15.424], [0.67, 9.217, 15.278], [0.769, 6.566, 15.101], [0.668, 4.018, 15.282], [0.642, 1.463, 15.134], [0.724, 11.884, 15.192], [5.945, 10.571, 15.463], [5.904, 7.915, 15.442], [5.922, 5.293, 15.391], [5.876, 2.678, 15.332], [5.842, 13.156, 15.348], [4.477, 11.9, 17.329], [4.503, 9.26, 17.356], [4.467, 6.648, 17.344], [4.474, 4.004, 17.381], [4.46, 1.353, 17.355], [1.939, 11.905, 17.507], [1.971, 9.25, 17.488], [1.937, 6.661, 17.476], [1.938, 4.0, 17.493], [1.906, 1.377, 17.452], [-0.583, 11.924, 17.444], [-0.558, 9.273, 17.512], [-0.573, 6.638, 17.405], [-0.6, 4.012, 17.482], [-0.615, 1.373, 17.414], [3.209, 10.589, 19.417], [3.209, 7.958, 19.417], [3.209, 5.327, 19.417], [3.209, 2.696, 19.417], [3.209, 13.22, 19.417], [0.677, 10.589, 19.417], [0.677, 7.958, 19.417], [0.677, 5.327, 19.417], [0.677, 2.696, 19.417], [0.677, 13.22, 19.417], [5.741, 10.589, 19.417], [5.741, 7.958, 19.417], [5.741, 5.327, 19.417], [5.741, 2.696, 19.417], [5.741, 13.22, 19.417], [4.475, 11.904, 21.334], [4.475, 9.273, 21.334], [4.475, 6.642, 21.334], [4.475, 4.011, 21.334], [4.475, 1.38, 21.334], [1.943, 11.904, 21.334], [1.943, 9.273, 21.334], [1.943, 6.642, 21.334], [1.943, 4.011, 21.334], [1.943, 1.38, 21.334], [-0.588, 11.904, 21.334], [-0.588, 9.273, 21.334], [-0.588, 6.642, 21.334], [-0.588, 4.011, 21.334], [-0.588, 1.38, 21.334]]}, "structure_relaxed_by_DFT": {"cell_angstrom": [[7.595, 0.0, 0.0], [-0.0, 13.155, 0.0], [0.0, 0.0, 26.834]], "elements": ["Si", "Si", "Si", "Si", "Si", "Si", "N", "N", "N", "N", "N", "N", "N", "N", "Si", "Si", "Si", "Si", "Si", "Si", "N", "N", "N", "N", "N", "N", "N", "N", "Si", "Si", "Si", "Si", "Si", "Si", "N", "N", "N", "N", "N", "N", "N", "N", "Si", "Si", "Si", "Si", "Si", "Si", "N", "N", "N", "N", "N", "N", "N", "N", "Si", "Si", "Si", "Si", "Si", "Si", "N", "N", "N", "N", "N", "N", "N", "N", "Si", "Si", "Si", "Si", "Si", "Si", "N", "N", "N", "N", "N", "N", "N", "N", "Ir", "Ir", "Ir", "Ir", "Ir", "Ir", "Ir", "Ir", "Ir", "Ir", "Ir", "Ir", "Ir", "Ir", "Ir", "Ir", "Ir", "Ir", "Ir", "Ir", "Ir", "Ir", "Ir", "Ir", "Ir", "Ir", "Ir", "Ir", "Ir", "Ir", "Ir", "Ir", "Ir", "Ir", "Ir", "Ir", "Ir", "Ir", "Ir", "Ir", "Ir", "Ir", "Ir", "Ir", "Ir", "Ir", "Ir", "Ir", "Ir", "Ir", "Ir", "Ir", "Ir", "Ir", "Ir", "Ir", "Ir", "Ir", "Ir", "Ir"], "positions_angstrom": [[5.374, 4.94, 6.086], [1.577, 11.517, 6.086], [7.376, 2.885, 6.134], [3.579, 9.463, 6.134], [3.218, 6.413, 6.392], [7.016, 12.99, 6.392], [1.299, 0.071, 6.286], [5.097, 6.649, 6.286], [6.45, 1.471, 6.015], [2.652, 8.049, 6.015], [3.501, 4.756, 5.941], [7.298, 11.334, 5.941], [6.804, 4.268, 5.5], [3.006, 10.845, 5.5], [5.332, 1.457, 7.413], [1.534, 8.035, 7.413], [3.554, 3.791, 7.425], [7.352, 10.368, 7.425], [2.172, 1.129, 7.339], [5.97, 7.707, 7.339], [1.731, 6.329, 7.454], [5.529, 12.906, 7.454], [5.205, 4.229, 7.655], [1.408, 10.807, 7.655], [1.021, 2.484, 7.339], [4.819, 9.061, 7.339], [3.681, 2.038, 7.194], [7.478, 8.616, 7.194], [6.004, 5.059, 8.875], [2.207, 11.636, 8.875], [0.212, 2.671, 8.875], [4.01, 9.248, 8.875], [1.379, 5.426, 8.875], [5.176, 12.003, 8.875], [2.391, 0.204, 8.875], [6.189, 6.781, 8.875], [6.223, 1.969, 8.875], [2.426, 8.546, 8.875], [2.779, 4.405, 8.875], [6.576, 10.982, 8.875], [0.0, 4.385, 8.875], [3.798, 10.962, 8.875], [5.38, 1.522, 10.314], [1.573, 8.076, 10.275], [3.625, 3.96, 10.357], [7.374, 10.508, 10.326], [2.468, 1.161, 10.332], [6.244, 7.772, 10.311], [1.389, 6.35, 10.325], [5.171, 12.954, 10.34], [5.222, 4.628, 10.374], [1.373, 11.188, 10.348], [1.029, 2.14, 10.31], [4.824, 8.756, 10.331], [3.807, 2.238, 10.329], [0.011, 8.797, 10.259], [6.161, 5.084, 11.73], [2.241, 11.602, 11.741], [0.234, 2.596, 11.794], [3.992, 9.185, 11.818], [1.408, 5.442, 11.825], [5.113, 12.057, 11.859], [2.634, 0.134, 11.689], [6.31, 6.81, 11.705], [6.176, 2.111, 11.719], [2.412, 8.604, 11.636], [2.872, 4.497, 11.862], [6.457, 10.976, 11.729], [0.094, 4.318, 11.916], [3.792, 10.9, 12.01], [5.479, 1.623, 13.203], [1.638, 8.168, 13.09], [3.726, 4.407, 13.392], [-0.328, 10.759, 13.228], [1.838, 0.358, 13.216], [5.565, 7.013, 13.247], [1.175, 6.551, 13.069], [5.299, 13.117, 13.208], [5.252, 5.249, 13.227], [1.08, 11.89, 13.046], [0.942, 1.762, 13.071], [4.406, 8.245, 13.233], [4.281, 2.763, 13.75], [0.334, 9.218, 13.212], [3.133, 10.596, 15.475], [3.128, 8.054, 14.97], [3.078, 5.32, 15.446], [3.029, 2.685, 15.419], [3.002, 13.224, 15.377], [0.656, 9.223, 15.234], [0.773, 6.564, 15.064], [0.669, 4.022, 15.212], [0.658, 1.471, 15.112], [0.745, 11.881, 15.166], [5.947, 10.58, 15.382], [5.887, 7.925, 15.413], [5.907, 5.304, 15.357], [5.897, 2.685, 15.28], [5.752, 13.152, 15.314], [4.489, 11.9, 17.302], [4.511, 9.281, 17.313], [4.469, 6.648, 17.323], [4.466, 4.004, 17.359], [4.466, 1.355, 17.328], [1.949, 11.902, 17.461], [1.981, 9.241, 17.422], [1.938, 6.667, 17.426], [1.934, 4.008, 17.446], [1.917, 1.386, 17.432], [-0.58, 11.924, 17.41], [-0.554, 9.272, 17.477], [-0.577, 6.637, 17.375], [-0.606, 4.006, 17.425], [-0.609, 1.374, 17.387], [3.21, 10.587, 19.388], [3.21, 7.956, 19.388], [3.21, 5.325, 19.388], [3.21, 2.694, 19.388], [3.21, 13.218, 19.388], [0.678, 10.587, 19.388], [0.678, 7.956, 19.388], [0.678, 5.325, 19.388], [0.678, 2.694, 19.388], [0.678, 13.218, 19.388], [5.742, 10.587, 19.388], [5.742, 7.956, 19.388], [5.742, 5.325, 19.388], [5.742, 2.694, 19.388], [5.742, 13.218, 19.388], [4.476, 11.902, 21.306], [4.476, 9.271, 21.306], [4.476, 6.64, 21.306], [4.476, 4.009, 21.306], [4.476, 1.378, 21.306], [1.944, 11.902, 21.306], [1.944, 9.271, 21.306], [1.944, 6.64, 21.306], [1.944, 4.009, 21.306], [1.944, 1.378, 21.306], [-0.588, 11.902, 21.306], [-0.588, 9.271, 21.306], [-0.588, 6.64, 21.306], [-0.588, 4.009, 21.306], [-0.588, 1.378, 21.306]]}, "notes_on_the_results": {"warnings": ["The first layer's atoms have moved sideways against one another by 0.6 Å in rms, so that layer has turned or rearranged under the rest of the film, and the results are for that structure. In PET-MAD this placing takes 2.52 J/m² to part, against a median of 2.15 for all 16.", "Relaxed from where they part, the two sides would give 2.72 J/m². The work to part is less, since a side lies lower when it's relaxed as it was first made."]}, "run_times": ["search of a film's placings with PET-MAD (144 atoms): 364 s on 16 vCPUs (AMD EPYC).", "r²SCAN+rVV10 relaxation of a slab, 5 runs (60 to 144 atoms): 83 to 676 s each on 16 vCPUs (AMD EPYC, Intel Xeon).", "r²SCAN+rVV10 levels of a slab (144 atoms): 114 s on 16 vCPUs (AMD EPYC)."]}